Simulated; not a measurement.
{"formula": "Ni2PdNpO8", "space_group": "Cmmm", "property": "Mössbauer parameters", "of": {"nucleus": "237Np"}, "method": {"name": "r²SCAN", "program": "dft", "known_error": "In our tests its isomer shifts missed 6 measured ones by 6 mm/s on average, of a range of 92."}, "notes": ["The parameters are for atoms at rest. They are calculated with harder PAW data than usual. Velocities are for the γ ray of 59.54 keV. They are calculated without the U, on the structure and in the magnetic order that r²SCAN+U gave. The coupling is eQVzz, for the ground level's tabulated quadrupole moment Q of +3886 mb (Stone, IAEA, INDC(NDS)-0833, 2021).", "The isomer shift is against NpAl₂, from the density at the nucleus by a straight line that is fitted to the measured shifts of 6 sites. So few sites, of which only one is in a metal, make the known error itself unsure. The one of Np(VI) was missed by 16 mm/s when it was left out of the fit. We haven't compared this nucleus's calculated couplings with measured ones.", "Spin–orbit coupling is left out, which can move the gradients at and beside Np. In our tests it moved some heavy elements' by next to nothing, and Bi's in Bi₂Se₃ by over half.", "The gradients are those of the magnetic state, whose order, uneven filling of the orbitals or slight distortion can give a site a gradient or an asymmetry that the structure's symmetry forbids.", "The line was fitted to shifts from −57 to +35 mm/s, so one outside that range may be further off.", "The remaining notes are on the crystal's structure and ground state.", "The ground state's moments on neptunium are the spins alone, without the orbital moments that spin–orbit coupling brings. The real moments on neptunium, and their order, may be quite different, or they may vanish.", "r²SCAN+U can choose the wrong magnetic order, or give one to a crystal that really has none."], "caution": "The crystal's structure or ground state is in some doubt; see the notes after the results.", "structure": {"cell": {"a": 6.425, "b": 6.699, "c": 6.182}, "sites": [["Ni", "4k", 0, 0, 0.2415], ["Pd", "2b", 0.5, 0, 0], ["Np", "2c", 0.5, 0, 0.5], ["O", "4g", 0.1972, 0, 0], ["O", "4h", 0.1873, 0, 0.5], ["O", "8n", 0, 0.3016, 0.2424]], "relaxed_in": "r²SCAN+U (U = 2.4 eV on Ni and 1 eV on Np)", "starting_structure": "a calculated one from the Alexandria database"}, "values": {"sites": {"Np": {"isomer_shift_mm_per_s": -62, "quadrupole_coupling_mm_per_s": null}}}, "ground_state": {"method": "r²SCAN+U", "program": "dft", "energy_above_hull_meV_per_atom": 96, "magnetic_order": "ferromagnetic"}, "notes_on_the_results": {"notes": ["At Np the calculation gives a quadrupole coupling eQVzz of +73.00 mm/s, from Vzz = +37.3 along b and η = 0.51, with Vzz in 10²¹ V/m².", "No quadrupole coupling is given as a value, since the f shell may be partly filled, and this calculation can't be relied on for which of its orbitals are filled.", "No hyperfine field is given, since at Np it usually comes mostly from the 5f electrons' orbital moment, which needs spin–orbit coupling.", "The remaining notes are on the crystal's structure and ground state.", "The electrons with a U may settle in several states, and this is the lowest that a search found in this cell.", "The crystal comes out as a metal with its U, which suits insulators: a U favours moments, and an order of charges or orbitals that would open a gap can be missed."]}, "run_times": {"this_property": ["r²SCAN single point (12 atoms, 72 k-points, spin-polarised): 35 s on 4 vCPUs (Intel Xeon).", "r²SCAN single point (12 atoms, 640 k-points, spin-polarised): 28 s on 16 vCPUs (AMD EPYC).", "r²SCAN single point with electric field gradients, 2 runs (12 atoms, spin-polarised, 800 eV cutoff): 48 s (640 k-points) and 77 s (1,372 k-points) on 16 vCPUs (AMD EPYC).", "Together these used 43 vCPU-minutes."]}}